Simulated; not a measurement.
{"material": "amorphous Zr₈₄Al₁₆ oxide", "nominal_atomic_percent": {"Al": 5.48, "O": 65.75, "Zr": 28.77}, "how_its_cells_were_made": "The learned potential PET-MAD-S 1.6 cooled 6 melts of about 101 atoms (starting temperature 3400 to 4200 K) at 75 to 93 K/ps, with its pressure corrected to DFT's, to 45% of their starting temperature, and then to 300 K in a few ps. VASP, in r²SCAN+rVV10 without spin, then relaxed each glass's atoms and volume at 0 K. Springs kept the hot anions from pairing. So fast a quench leaves more disorder than a real glass has, and the composition may really crystallise or unmix.", "cell": "Number 4 of 6. One cell's values scatter about the glass's.", "atoms_in_the_cell": {"Al": 6, "O": 65, "Zr": 28}, "structure": {"method": "A learned potential's quench, last relaxed in r²SCAN+rVV10 by our DFT code.", "cubic_cell_side_angstrom": 10.726, "positions_angstrom": {"Al": [[1.17, 5.57, 10.13], [8.39, 1.79, 6.78], [5.72, 8.39, 1.08], [10.31, 7.43, 1.45], [4.16, 2.22, 4.93], [7.85, 9.78, 1.95]], "O": [[1.16, 4.79, 3.89], [4.81, 3.63, 9.06], [0.18, 2.12, 4.43], [7.7, 10.67, 3.53], [8.28, 2.11, 5.09], [9.27, 7.24, 10.67], [8.77, 2.01, 9.57], [5.96, 6.12, 8.91], [7.78, 8.37, 8.43], [9.9, 2.68, 1.83], [7.34, 2.58, 2.55], [9.89, 2.78, 7.0], [6.04, 6.76, 0.58], [3.59, 5.8, 1.58], [2.75, 2.56, 3.96], [0.74, 6.16, 1.0], [6.19, 9.86, 5.99], [9.86, 6.63, 3.0], [9.94, 5.82, 5.96], [5.82, 1.59, 4.97], [6.51, 4.23, 0.23], [4.0, 8.65, 1.28], [3.95, 2.38, 6.7], [7.01, 7.23, 6.01], [3.56, 10.37, 7.51], [3.97, 3.12, 0.95], [6.45, 8.75, 2.67], [1.48, 7.65, 5.05], [4.65, 5.02, 6.85], [1.92, 2.6, 8.78], [1.93, 8.46, 7.62], [8.72, 0.59, 1.27], [10.57, 10.7, 3.11], [9.44, 8.93, 1.85], [0.44, 1.22, 10.24], [4.43, 7.7, 6.5], [6.82, 2.15, 7.57], [7.1, 4.55, 6.03], [1.73, 0.88, 1.7], [6.57, 1.55, 10.61], [8.2, 4.73, 8.84], [10.04, 8.28, 7.1], [4.87, 0.62, 2.48], [0.99, 9.1, 10.27], [4.81, 3.85, 4.26], [9.18, 4.31, 3.98], [4.23, 8.26, 9.43], [8.81, 4.82, 1.01], [8.55, 0.13, 7.32], [1.63, 3.73, 1.7], [1.23, 10.11, 5.07], [6.84, 9.6, 0.38], [0.48, 6.55, 8.85], [5.95, 10.28, 8.55], [1.52, 4.76, 6.75], [8.96, 8.37, 4.71], [6.72, 5.61, 3.78], [2.82, 5.18, 9.63], [3.68, 0.36, 4.99], [3.62, 6.16, 4.07], [3.98, 8.79, 4.03], [0.34, 4.01, 10.25], [3.35, 0.62, 10.27], [9.43, 10.03, 9.93], [1.15, 8.4, 2.28]], "Zr": [[2.95, 9.2, 5.87], [5.28, 0.73, 7.01], [10.53, 2.67, 8.91], [6.47, 4.25, 7.92], [3.06, 4.41, 3.07], [2.79, 9.54, 9.25], [10.7, 10.52, 0.89], [8.46, 6.28, 4.57], [7.64, 0.12, 9.54], [0.84, 6.79, 6.82], [10.03, 8.32, 9.12], [7.72, 5.92, 10.39], [5.63, 10.24, 3.95], [8.08, 2.86, 0.67], [4.69, 5.12, 10.68], [5.26, 6.09, 5.29], [5.65, 8.01, 8.09], [3.18, 3.9, 7.85], [4.83, 1.32, 0.7], [0.02, 3.97, 5.4], [8.14, 9.0, 6.47], [1.66, 0.91, 3.77], [3.06, 7.63, 2.62], [6.85, 3.45, 4.29], [0.06, 8.76, 3.97], [10.53, 4.6, 2.2], [1.97, 2.39, 0.24], [9.1, 1.48, 3.33]]}}, "density": {"method": "The volume that VASP's r²SCAN+rVV10 gave after the learned potential's quench.", "known_error": "It was 4% from the measured density (root mean square) in 45 oxide glasses and dense films.", "g_per_cm3": 5.05}, "thermal_conductivity": {"method": "Calculated by the harmonic theory of Allen and Feldman, in r²SCAN+rVV10 without spin, by our plane-wave PAW DFT code. That relaxed the cell's atoms again at its volume, to 0.003 eV/Å, and found its force constants by perturbation theory, at 500 eV and Γ. They were interpolated to 4×4×4 wavevectors, with the long-ranged forces of the Born charges. A mode's diffusivity sums its couplings to the others by the heat flux, and we gave that sum's delta function a Gaussian's standard deviation of 1.2 meV, which is four spacings of the lower half of the modes. The modes have Bose–Einstein statistics, and the structure is frozen at every temperature. Anharmonicity, the long free paths of sound waves, any electrons' heat and a film's interfaces are left out.", "known_error": "It usually reads low, and it failed its check on films. For about 55 bulk oxide glasses at room temperature, it gave a median 0.8 of the measured value, and 0.65 to 1.1 for eight in ten. About a quarter of those were measured as diffusivities, which we multiplied by our own heat capacities. For 19 oxide and nitride films the median was 0.8 too, but that range was 0.5 to 1.6, and it predicted the changes between one laboratory's films no better than assuming none. In–Zn and In–Ga–Zn oxides read 0.45 to 0.75, and no oxide of Hf or Zr could be checked. Other temperatures are nearly unchecked, and the cold values can be much lower still, as Si₃N₄'s was at 100 K.", "at_300_k_w_per_m_k": 1.02, "along_x_y_and_z_at_300_k_w_per_m_k": [1.07, 1.03, 0.97], "by_temperature_w_per_m_k": {"100 K": 0.482, "150 K": 0.691, "200 K": 0.842, "250 K": 0.948, "300 K": 1.02, "400 K": 1.12, "500 K": 1.17, "600 K": 1.2}}, "dielectric_response": {"method": "Perturbation theory in r²SCAN+rVV10 by our DFT code, on a shifted 2×2×2 mesh, with the ions' part from the harmonic modes at Γ. One soft mode can dominate that part in a cell.", "known_error": "These weren't themselves checked against measurements. In 356 oxide cells both constants were a median 2% above those of a method in VASP, whose static constant erred by about 25% against measured oxides. That one was 1.6 to 1.8 times too high for five of nine films with much La or Zr, and only 0.4 to 0.6 of the four highest measured constants, those of Nb₂O₅, SrTa₂O₆, LaLuO₃ and a bismuth borate.", "electronic_dielectric_constant": 4.37, "static_dielectric_constant": 20.6, "mean_born_charges_e": {"Al": 2.99, "O": -2.46, "Zr": 5.07}}, "run_times": ["r²SCAN+rVV10 relaxation, perturbation theory with a field and Allen–Feldman sums in our DFT code (99 atoms): 608 s on 16 vCPUs (AMD EPYC)."]}